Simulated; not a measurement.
{"material": "amorphous SiO₂/largely crystalline HfO₂ with an oxide layer of 50% Pr and 50% Ti, at 3.6×10¹⁴ cations/cm²", "family": "thinner and thicker dipole layers between amorphous silica and largely crystalline hafnia", "design": {"dopant": "Pr", "codopant": "Ti", "share": 50, "cations": 4}, "added_cations_1e14_per_cm2": {"Pr": 1.81, "Ti": 1.81}, "method": "Learned potentials made this structure. NEP89 quenched the two films, and PET-MAD relaxed them, and then, with every mass set to 25 u, melted the middle of the stack at 5000 K, held it at 3200 K for 4.5 ps, cooled it to 1400 K in 9 ps and then to 100 K, and relaxed it. r²SCAN in our DFT code at 500 eV (PAW, Γ point, dipole correction) then relaxed it for up to 12 steps, towards 0.12 eV/Å. Atoms tagged 0 stayed where the potentials put them, and those tagged 2 moved as one body. The undoped stacks' and crystalline oxides' values were calculated beforehand in our DFT code, with the same PAW files. A threshold shift is the vacuum step of a blank, which is the same stack with a layer of HfO₂, less this stack's. The learned potential is poor for open 4f shells, so it melted La in place of Pr, and only the DFT relaxation tells the two apart. There Pr is trivalent, with its 4f electrons held in the core, so their levels are left out of the gap. The blank's layer has as many cations as this one. What HSE06 adds to the blank is taken from a blank with eight. No cell was tested for whether bonds still join the silica to the hafnia.", "check_against_measurements": "At this dose the method failed its check. With La, Al and Y, mean shifts from the blank were 0.165 V off, where predicting no shift gives 0.166, though the three came out in the measured order. From the stack with no layer, which wasn't the check's zero, they were 0.05 V off. The measured values were interpolated or scaled from other doses, and the other elements and quantities are unchecked at this one. No measured shift was compared for Pr. Measured with Ti alone, in other stacks: about +0.25 V for 1 nm of its oxide (Maeng et al., Applied Physics Letters 96, 082905, 2010).", "limits": "There is no silicon channel, gate metal or fixed charge, and the layer was put at the interface by hand. The potentials have no explicit long-range electrostatics. PET-MAD's energies favour large dipoles more than r²SCAN's do, so it probably exaggerates differences between layers. The slab's free faces can set its gap. The melt's height is fixed by an assumed volume for each oxide, which the added thickness mostly repeats.", "note": "This is one small glass. Its step scatters from glass to glass by 0.6 to 1.2 V, depending on the layer, so only the mean of many is a prediction. A state's shares are as our DFT code divides it among the atoms, and another division would give other shares.", "caution": "Some of these results are doubtful; see the notes after them.", "zero_of_the_shifts": "The blank only adds HfO₂ to HfO₂, which should shift nothing, yet its vacuum step lies 0.21 ± 0.05 V from that of the stack with no layer, for an unknown cause. So the zero of these shifts is unsure by about that much, and those from the blank were mostly more negative than the measured ones.", "threshold_shift_of_all_cells_V": {"mean": -0.266, "standard_error": 0.067, "cells": 128, "mean_from_the_stack_with_no_layer": -0.053}, "r2SCAN": {"vacuum_step_hafnia_less_silica_eV": -1.507, "slab_gap_eV": 3.658, "highest_filled_state_shares": {"O": 0.92, "Si": 0.0, "Hf": 0.06, "Ti": 0.0, "Pr": 0.01}, "lowest_empty_state_shares": {"O": 0.22, "Si": 0.01, "Hf": 0.02, "Ti": 0.74, "Pr": 0.0}, "threshold_shift_V": 0.52, "largest_force_left_eV_per_angstrom": 0.104, "dopants": {"Pr": {"effective_coordination_number": 4.95, "oxygen_bond_angstrom": 2.377, "share_of_its_oxygens_on_Si": 0.36, "share_of_its_oxygens_on_Hf": 0.73}, "Ti": {"effective_coordination_number": 3.85, "oxygen_bond_angstrom": 1.818, "share_of_its_oxygens_on_Si": 0.75, "share_of_its_oxygens_on_Hf": 0.25}}, "Si_O_Si_bridges": 43, "oxygens_on_one_Si": 10, "O_O_bonds": 0}, "structure_from_the_learned_potentials": {"cell_angstrom": [10.5, 10.5, 28.0], "elements": "O O Si O O O O O O Si Si O Si Si Si O O O Si O O O Si O O O Si Si O O Si O O O Si O Si O O Si O O O O O Si O Si O Si Si O O Si Si Si O O O O O Si O O O O Si Si O O O O Hf Hf O Hf O O Hf O Hf O O Hf Hf O Hf O Hf O O O O O O Hf O O O O O Hf O Hf O O Hf Hf O O Hf O O O O O O O O O Hf O O O O Hf O O Hf Hf Hf O O Hf O Hf Hf O O O O O Hf O O Ti O O Ti Pr O O O Pr O", "tags": "10000100011111010100010000011110100100011101110110011100100100010010101011121212111122212122221111112211112121212221212212112212111122222222112211111111111", "positions_angstrom": [[5.188, 4.453, 10.19], [2.27, 1.735, 8.426], [4.449, 5.534, 6.228], [8.019, 7.15, 5.235], [8.524, 3.012, 6.46], [9.914, 5.475, 10.313], [5.318, 6.712, 5.487], [0.569, 9.319, 8.676], [6.514, 10.289, 7.726], [2.698, 0.692, 9.655], [1.289, 8.016, 12.067], [5.983, 8.547, 9.861], [1.232, 2.055, 11.634], [10.275, 9.027, 14.314], [6.81, 8.898, 8.543], [8.622, 3.702, 13.632], [5.598, 1.404, 5.863], [8.339, 9.053, 9.155], [6.651, 0.181, 6.128], [6.735, 7.722, 7.433], [9.37, 0.597, 7.879], [3.872, 0.553, 10.827], [8.494, 4.187, 7.572], [1.124, 5.967, 8.351], [9.398, 8.479, 6.926], [2.342, 7.92, 7.204], [1.857, 1.486, 6.838], [9.615, 3.884, 10.189], [4.426, 8.575, 11.836], [2.165, 6.855, 12.78], [7.641, 3.148, 12.437], [7.057, 4.287, 8.273], [3.946, 4.962, 12.538], [2.818, 5.676, 6.134], [5.484, 4.293, 8.618], [2.66, 2.601, 12.077], [4.62, 2.615, 6.36], [8.17, 0.663, 5.691], [8.886, 5.684, 7.156], [5.924, 8.175, 11.445], [10.437, 8.251, 12.891], [6.924, 9.004, 12.418], [1.88, 10.378, 6.606], [6.003, 6.549, 11.6], [0.333, 3.13, 10.844], [0.894, 6.058, 9.95], [4.791, 5.529, 7.823], [2.329, 5.297, 12.381], [1.196, 9.573, 14.869], [1.972, 9.331, 7.839], [1.638, 6.504, 6.884], [8.261, 3.458, 10.974], [0.341, 1.817, 13.005], [5.345, 5.09, 11.674], [9.27, 1.555, 6.556], [6.573, 7.714, 5.813], [0.96, 7.551, 10.548], [0.367, 1.914, 6.279], [4.869, 4.063, 5.628], [3.901, 0.132, 13.447], [4.868, 2.918, 7.962], [9.285, 6.987, 6.274], [3.149, 9.836, 8.831], [6.228, 3.983, 12.511], [9.59, 3.572, 8.6], [6.321, 9.27, 5.341], [3.601, 9.934, 12.025], [9.541, 9.507, 8.182], [1.361, 0.836, 10.578], [3.066, 2.214, 6.041], [2.012, 5.207, 10.781], [0.346, 6.641, 5.883], [4.767, 4.711, 18.432], [8.415, 4.584, 18.651], [9.984, 0.65, 19.116], [3.067, 0.754, 21.227], [4.785, 0.298, 16.923], [8.317, 9.845, 20.749], [4.678, 9.63, 18.593], [6.565, 7.44, 22.762], [7.093, 4.562, 15.602], [6.638, 10.481, 15.063], [9.927, 5.97, 19.11], [3.288, 1.884, 17.418], [10.066, 6.001, 21.239], [3.063, 4.627, 22.712], [8.32, 3.336, 22.335], [5.203, 7.944, 18.033], [4.818, 8.588, 22.333], [2.746, 9.319, 17.436], [1.318, 7.117, 20.946], [4.815, 1.872, 20.942], [4.817, 7.119, 20.944], [3.064, 9.878, 22.695], [10.349, 8.739, 18.274], [9.889, 1.979, 17.348], [2.081, 9.407, 12.046], [4.16, 8.383, 15.068], [10.278, 3.516, 18.532], [3.18, 1.631, 15.466], [10.065, 7.439, 22.761], [3.067, 6.0, 21.239], [3.114, 0.643, 19.154], [1.345, 4.996, 18.519], [6.546, 0.186, 18.912], [7.938, 8.131, 17.648], [6.566, 6.004, 21.236], [3.086, 9.893, 15.384], [10.07, 2.187, 22.755], [6.833, 6.042, 14.497], [8.317, 8.591, 22.334], [0.958, 6.109, 16.999], [8.322, 4.596, 20.756], [1.321, 1.871, 20.937], [1.312, 9.843, 20.748], [6.589, 5.373, 19.134], [6.569, 9.883, 22.705], [5.524, 5.214, 16.675], [4.822, 9.844, 20.75], [10.071, 4.629, 22.713], [1.304, 10.056, 18.593], [3.067, 2.184, 22.762], [7.889, 2.993, 17.453], [1.258, 1.154, 17.352], [4.812, 4.593, 20.756], [4.816, 3.336, 22.337], [2.756, 3.739, 17.788], [6.567, 4.63, 22.707], [9.757, 7.145, 17.112], [6.531, 1.423, 16.763], [8.408, 9.745, 18.591], [3.13, 5.835, 19.135], [8.315, 7.12, 20.944], [10.069, 0.752, 21.229], [6.567, 2.19, 22.758], [1.317, 8.587, 22.333], [6.567, 0.754, 21.23], [3.069, 7.437, 22.765], [10.066, 9.881, 22.704], [8.318, 1.871, 20.942], [10.369, 2.906, 15.636], [5.133, 2.714, 17.937], [1.319, 3.336, 22.335], [1.317, 4.592, 20.754], [7.21, 1.601, 12.668], [7.475, 10.427, 13.507], [8.432, 0.537, 17.01], [6.215, 2.726, 15.27], [10.477, 3.316, 13.936], [6.112, 7.731, 15.89], [9.619, 7.994, 15.361], [9.181, 10.204, 14.001], [8.479, 5.513, 16.834], [4.315, 2.422, 13.606], [1.318, 4.494, 13.398]]}, "structure_after_r2SCAN": {"cell_angstrom": [10.5, 10.5, 28.0], "elements": "O O Si O O O O O O Si Si O Si Si Si O O O Si O O O Si O O O Si Si O O Si O O O Si O Si O O Si O O O O O Si O Si O Si Si O O Si Si Si O O O O O Si O O O O Si Si O O O O Hf Hf O Hf O O Hf O Hf O O Hf Hf O Hf O Hf O O O O O O Hf O O O O O Hf O Hf O O Hf Hf O O Hf O O O O O O O O O Hf O O O O Hf O O Hf Hf Hf O O Hf O Hf Hf O O O O O Hf O O Ti O O Ti Pr O O O Pr O", "tags": "10000100011111010100010000011110100100011101110110011100100100010010101011121212111122212122221111112211112121212221212212112212111122222222112211111111111", "positions_angstrom": [[5.21, 4.476, 10.191], [2.27, 1.735, 8.426], [4.449, 5.534, 6.228], [8.019, 7.15, 5.235], [8.524, 3.012, 6.46], [9.953, 5.501, 10.316], [5.318, 6.712, 5.487], [0.569, 9.319, 8.676], [6.514, 10.289, 7.726], [2.73, 0.705, 9.651], [1.353, 8.09, 12.024], [5.978, 8.576, 9.856], [1.324, 2.13, 11.616], [10.354, 9.184, 14.225], [6.81, 8.898, 8.543], [8.671, 3.774, 13.596], [5.598, 1.404, 5.863], [8.339, 9.052, 9.152], [6.651, 0.181, 6.128], [6.735, 7.722, 7.433], [9.37, 0.597, 7.879], [3.949, 0.581, 10.774], [8.494, 4.187, 7.572], [1.124, 5.967, 8.351], [9.398, 8.479, 6.926], [2.342, 7.92, 7.204], [1.857, 1.486, 6.838], [9.651, 3.912, 10.178], [4.531, 8.629, 11.89], [2.212, 6.929, 12.754], [7.682, 3.21, 12.423], [7.057, 4.287, 8.273], [4.017, 5.05, 12.531], [2.818, 5.676, 6.134], [5.484, 4.293, 8.618], [2.759, 2.711, 11.962], [4.62, 2.615, 6.36], [8.17, 0.663, 5.691], [8.886, 5.684, 7.156], [6.005, 8.218, 11.442], [10.494, 8.384, 12.815], [7.037, 9.054, 12.373], [1.88, 10.378, 6.606], [6.091, 6.59, 11.554], [0.372, 3.169, 10.836], [0.93, 6.09, 9.949], [4.791, 5.529, 7.823], [2.4, 5.374, 12.357], [1.272, 9.733, 14.77], [1.972, 9.331, 7.839], [1.638, 6.504, 6.884], [8.293, 3.489, 10.958], [0.465, 1.913, 13.013], [5.401, 5.152, 11.65], [9.27, 1.555, 6.556], [6.573, 7.714, 5.813], [1.009, 7.592, 10.519], [0.367, 1.914, 6.279], [4.869, 4.063, 5.628], [3.996, 0.239, 13.39], [4.868, 2.918, 7.962], [9.285, 6.987, 6.274], [3.149, 9.836, 8.831], [6.275, 4.055, 12.502], [9.59, 3.572, 8.6], [6.321, 9.27, 5.341], [3.698, 9.989, 11.995], [9.541, 9.507, 8.182], [1.411, 0.871, 10.597], [3.066, 2.214, 6.041], [2.073, 5.262, 10.763], [0.346, 6.641, 5.883], [4.795, 4.896, 18.341], [8.444, 4.762, 18.562], [10.02, 0.829, 19.03], [3.088, 0.93, 21.136], [4.804, 0.488, 16.832], [8.337, 10.022, 20.658], [4.708, 9.822, 18.515], [6.586, 7.617, 22.671], [7.141, 4.724, 15.512], [6.701, 10.54, 15.025], [9.944, 6.157, 19.014], [3.303, 2.085, 17.309], [10.087, 6.178, 21.148], [3.083, 4.804, 22.621], [8.341, 3.513, 22.244], [5.252, 8.143, 17.987], [4.839, 8.765, 22.242], [2.785, 9.475, 17.381], [1.339, 7.294, 20.855], [4.836, 2.048, 20.851], [4.838, 7.296, 20.853], [3.085, 10.054, 22.604], [10.37, 8.914, 18.197], [9.931, 2.156, 17.288], [2.188, 9.453, 11.99], [4.203, 8.536, 15.022], [10.306, 3.698, 18.459], [3.231, 1.827, 15.365], [10.086, 7.616, 22.67], [3.088, 6.177, 21.148], [3.13, 0.839, 19.061], [1.375, 5.184, 18.42], [6.581, 0.378, 18.809], [7.966, 8.335, 17.514], [6.587, 6.18, 21.145], [3.155, 10.043, 15.333], [10.091, 2.363, 22.664], [6.892, 6.179, 14.395], [8.338, 8.768, 22.242], [0.997, 6.293, 16.904], [8.342, 4.772, 20.665], [1.342, 2.048, 20.846], [1.333, 10.02, 20.657], [6.616, 5.551, 19.044], [6.59, 10.06, 22.614], [5.582, 5.42, 16.592], [4.843, 10.021, 20.658], [10.092, 4.806, 22.622], [1.336, 10.231, 18.503], [3.088, 2.36, 22.671], [7.922, 3.168, 17.374], [1.292, 1.308, 17.244], [4.833, 4.77, 20.665], [4.837, 3.513, 22.246], [2.775, 3.933, 17.674], [6.588, 4.807, 22.616], [9.795, 7.32, 17.03], [6.567, 1.591, 16.705], [8.442, 9.922, 18.492], [3.151, 6.018, 19.045], [8.336, 7.297, 20.853], [10.089, 0.929, 21.138], [6.587, 2.366, 22.667], [1.338, 8.764, 22.242], [6.587, 0.931, 21.139], [3.09, 7.614, 22.674], [10.087, 10.058, 22.613], [8.339, 2.048, 20.851], [10.428, 3.072, 15.592], [5.153, 2.911, 17.86], [1.34, 3.512, 22.244], [1.338, 4.768, 20.662], [7.197, 1.683, 12.662], [7.528, 10.499, 13.468], [8.48, 0.719, 16.93], [6.246, 2.873, 15.206], [10.545, 3.425, 13.887], [6.159, 7.848, 15.849], [9.698, 8.166, 15.282], [9.255, 10.365, 13.923], [8.503, 5.696, 16.747], [4.423, 2.5, 13.518], [1.405, 4.572, 13.373]]}, "notes_on_the_results": {"known_limit": "Where our DFT code holds a lanthanide's 4f shell in the core, it uses pslibrary's PAW files with an added f projector. That projector was set by agreement with VASP, so a repeat in VASP isn't wholly independent. "}, "run_times": ["melt and quench of 2 cells with the learned potential PET-MAD, 64 runs (155 atoms): 2,982 to 7,378 s each on 4 vCPUs (AMD EPYC, Intel Xeon).", "r²SCAN relaxation in our DFT code, 128 runs (155 atoms): 131 to 1,157 s each on 16 vCPUs (AMD EPYC, Intel Xeon).", "HSE06 single point in our DFT code, 4 runs (155 atoms): 582 to 663 s each on 16 vCPUs (AMD EPYC)."]}